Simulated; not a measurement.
{"formula": "Sb8Se9S3", "space_group": "P-1", "property": "effective masses", "method": {"name": "r²SCAN+rVV10 without spin–orbit coupling or phonons, as the bare bands' conductivity masses, averaged over each edge's carriers at 300 K", "program": "The DFT code and BoltzTraP2 26.3.1", "known_error": "In our tests against HSE06 with spin–orbit coupling, r²SCAN's mean masses were 8% off for the electrons of 12 semiconductors and 13% off for the holes of nine, which were mostly too light."}, "notes": ["A carrier's mass is the harmonic mean over directions.", "The distance to the next band is the least at one k-point, among the states within 0.1 eV of the edge.", "Spin–orbit coupling on its heavy atoms can change the masses markedly.", "Coordinates of k are in the reciprocal axes of the conventional cell.", "The remaining notes are on the crystal's structure and ground state.", "Without spin–orbit coupling, a narrow gap in r²SCAN+rVV10 of a compound of Sb, Te, Hg or Tl can be too wide as well as too narrow."], "structure": {"cell": {"a": 7.898, "b": 11.54, "c": 12.559, "alpha": 90.37, "beta": 108.2, "gamma": 90.02}, "sites": [["Sb", "2i", 0.0493, 0.0288, 0.3581], ["Sb", "2i", 0.1053, 0.171, 0.9699], ["Sb", "2i", 0.1381, 0.6721, 0.5292], ["Sb", "2i", 0.1985, 0.5413, 0.1464], ["Sb", "2i", 0.3139, 0.4683, 0.8601], ["Sb", "2i", 0.3562, 0.3255, 0.4668], ["Sb", "2i", 0.3852, 0.8298, 0.0282], ["Sb", "2i", 0.4452, 0.9642, 0.6465], ["Se", "2i", 0.0241, 0.306, 0.7915], ["Se", "2i", 0.0596, 0.4459, 0.3689], ["Se", "2i", 0.098, 0.6306, 0.9469], ["Se", "2i", 0.2277, 0.8086, 0.7103], ["Se", "2i", 0.2669, 0.1867, 0.2876], ["Se", "2i", 0.3109, 0.0521, 0.8715], ["Se", "2i", 0.3503, 0.8682, 0.4486], ["Se", "2i", 0.4382, 0.5566, 0.6272], ["Se", "2i", 0.4806, 0.6962, 0.2111], ["S", "2i", 0.1478, 0.1194, 0.5452], ["S", "2i", 0.1834, 0.9383, 0.1169], ["S", "2i", 0.3996, 0.382, 0.0477]], "relaxed_in": "r²SCAN+rVV10", "starting_structure": "an ordered model of a disordered alloy, made by putting other elements into a structure from the Materials Project or the Crystallography Open Database and relaxing it with the learned potential PET-OMat"}, "values": {"electron_mass_mₑ": 0.43, "electron_masses_by_direction_mₑ": {"along a": 0.18, "at 5° from the normal to the ac plane": 1.1, "at 5° from the normal to the ab plane": 3.1}, "electron_density_of_states_mass_mₑ": 1.1, "effective_density_of_conduction_states_at_300_K_per_cm3": 2.9e+19, "conduction_bottom_at": "near k = (0, 0.37, −0.1)", "distance_to_the_next_conduction_band_eV": 0.02, "hole_mass_mₑ": 1.2, "hole_masses_by_direction_mₑ": {"at 8° from b": 0.86, "at 6° from a": 1.3, "at 6° from the normal to the ab plane": 2.0}, "hole_density_of_states_mass_mₑ": 2.3, "effective_density_of_valence_states_at_300_K_per_cm3": 8.8e+19, "valence_top_at": "near k = (0.02, 0.15, −0.45)", "distance_to_the_next_valence_band_eV": 0.0}, "ground_state": {"method": "r²SCAN+rVV10", "program": "dft", "energy_above_hull_meV_per_atom": 3, "magnetic_order": "none"}, "run_times": {"this_property": ["r²SCAN+rVV10 single point with band energies, 7 runs (40 atoms, 12 k-points): from 14 s (bands at 1 k-point) to 4.5 min (bands at 200 k-points) on 16 vCPUs, summing to 21 min.", "BoltzTraP2, band interpolation and Boltzmann transport (40 atoms, 10 bands, 726 irreducible k-points): 12 s on 4 vCPUs (Intel Xeon).", "Together these used 5.5 vCPU-hours."]}}